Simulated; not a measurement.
{"formula": "ScCr6Ge6", "space_group": "Amm2", "property": "surface energy and work function", "of": {"face": "(0 1 0)", "terminations": ["2 Ge, with 2 Cr at 0.75 Å beneath it as cut", "ScCr2Ge2, with 2 Ge at 1.50 Å beneath it as cut"]}, "method": {"name": "r²SCAN on a slab", "program": "dft", "known_error": "In our r²SCAN tests on four faces of Fe and Ni, work functions were 0.25 to 1.0 eV too low, and Fe's mean surface energy matched measurement; other magnets' are untested."}, "notes": ["The slab was started in the crystal's magnetic order, and no other was tried at the face.", "The surface stress is rough: in our test on one face of a metal, it went from 0.8 to 1.9 N/m with the mesh and the thickness.", "The moments are sizes, for each element's outermost atoms, however deep those lie. Each is within a sphere whose radius is about 0.4 of its atom's shortest bond, so a change in that bond at the face changes the value by that alone.", "The cut breaks 18.7 Cr–Ge (2.56 to 2.79 Å), 9.4 Cr–Cr (2.52 to 2.79 Å), 9.4 Sc–Cr (3.33 to 3.37 Å) and 7.0 Sc–Ge (2.95 to 3.14 Å) bonds per nm², for the two new faces together.", "The slab's two sides differ, so its energy and stress are their means, and any pair of numbers is in the order of the terminations.", "The slab is bare and stoichiometric. A learned potential (PET-OMat) chose its cut and starting positions, from which r²SCAN relaxed it, with its middle held. A reconstruction may have been missed, and no other thickness was tried.", "The remaining notes are on the crystal's structure and ground state.", "r²SCAN can give a metal moments that are too large, or that the real one lacks, and can choose the wrong order.", "r²SCAN's large moments on Cr made several metals' volumes over 5% too large in our tests."], "caution": "The crystal's structure or ground state is in some doubt; see the notes after the results.", "structure": {"cell": {"a": 8.241, "b": 9.246, "c": 5.19}, "sites": [["Sc", "2a", 0, 0, 0], ["Cr", "4c", 0.2519, 0, 0.4785], ["Cr", "8f", 0.2491, 0.2433, 0.2612], ["Ge", "4c", 0.3419, 0, 0.9791], ["Ge", "4d", 0, 0.1608, 0.5095], ["Ge", "4e", 0.5, 0.1647, 0.5141]], "relaxed_in": "r²SCAN", "starting_structure": "a calculated one from the Materials Project", "slab": {"atoms": 52, "thickness_A": 18.5, "surface_cell": {"a": 5.19, "b": 8.24, "gamma": 90.0}}}, "values": {"mean_surface_energy_J_per_m2": 1.3, "work_function_eV": [4.66, 4.1], "mean_tensile_surface_stress_averaged_over_directions_N_per_m": 0.3, "outer_atoms_move_out_from_slab_middle_A": [{"Ge": -0.02}, {"Sc": -0.26, "Cr": 0.14, "Ge": -0.06}], "moment_within_spheres_of_topmost_atoms_μB": [{"Cr": 2.98}, {"Cr": 3.47}], "their_moment_within_spheres_in_the_crystal_μB": [{"Cr": 2.6}, {"Cr": 2.66}]}, "ground_state": {"method": "r²SCAN", "program": "dft", "energy_above_hull_meV_per_atom": 0, "magnetic_order": "antiferromagnetic"}, "notes_on_the_results": {"notes": ["The remaining notes are on the crystal's structure and ground state.", "The crystal's relaxation began in space group P6/mmm with 13 atoms in the primitive cell, and didn't keep that symmetry.", "A non-collinear magnetic order, of which none was calculated, is likely to be lower."]}, "run_times": {"this_property": ["The learned potential PET-OMat, first guess at the structure, which DFT may not use (26 atoms): 11 s on 4 vCPUs (Intel Xeon).", "The learned potential PET-OMat, screening and relaxations of candidate slabs, 3 runs (at most 96 atoms): from 68 s (1 face) to 92 s (7 faces) on 16 vCPUs, summing to 3.9 min.", "r²SCAN relaxation in a fixed cell, 4 runs (spin-polarised, cell with vacuum): from 2.6 min (52 atoms, 28 k-points, 7 steps) to 6.7 min (52 atoms, 28 k-points, 15 steps) on 16 vCPUs, summing to 19 min.", "r²SCAN single point, 7 runs (spin-polarised): from 1.7 min (26 atoms, 528 k-points) to 8.8 min (52 atoms, 77 k-points, cell with vacuum) on 16 vCPUs, summing to 27 min.", "Together these used 13 vCPU-hours.", "These runs were for 4 cuts of its faces together."]}}